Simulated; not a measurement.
{"formula": "Ga4Se3S", "space_group": "P6_3mc", "property": "point defect", "of": {"defect": "S vacancy"}, "method": {"name": "HSE06 supercell at one k-point, with the atoms held where r²SCAN+rVV10 left them after a search in PBEsol, and corrected for its size", "program": "VASP 6.6.1, with our DFT code for the band gap and the permittivities, and pydefect 0.10.1 for the correction", "known_error": "Seven anion vacancies' levels were 0.5 eV from measured ones on average."}, "notes": ["Charges from +2 to −2 were calculated, in a supercell of 144 atoms whose images lie 11.1 Å apart. There, at one mean-value k-point, away from Γ, VASP relaxed 15 defect structures with PBEsol, and then, with r²SCAN+rVV10, the best at each charge that the defect held. A relaxation stops, often at its first step in the second functional, once it is predicted to gain under 4 meV more in the first or 8 meV in the second, and that gain is counted. One that runs out of steps may have up to 50 meV left. The size correction (after Kumagai and Oba) uses a static permittivity taken as 5.9 to 10.2 by axis. In our DFT code's perturbation theory with r²SCAN a polar vibration is too near zero in frequency to fix the permittivity, and that vibration is taken as real and very soft.", "Only the nearest neighbours are listed, so longer bonds may be left out.", "The remaining notes are on the crystal's structure and ground state.", "The gap in r²SCAN+rVV10 is typically 20 to 30% too narrow, by our tests."], "caution": "Some of these results are doubtful; see the notes after them.", "structure": {"cell": {"a": 3.712, "c": 31.907}, "sites": [["Ga", "2a", 0, 0, 0], ["Ga", "2a", 0, 0, 0.0763], ["Ga", "2b", "1/3", "2/3", 0.2467], ["Ga", "2b", "1/3", "2/3", 0.3228], ["Se", "2a", 0, 0, 0.2098], ["Se", "2a", 0, 0, 0.3597], ["Se", "2b", "1/3", "2/3", 0.9632], ["S", "2b", "1/3", "2/3", 0.108]], "relaxed_in": "r²SCAN+rVV10", "starting_structure": "a calculated one, made by putting other elements into a structure from the Materials Project or the Crystallography Open Database and relaxing it with the learned potential PET-OMat"}, "values": {"host_band_gap_eV": 1.98, "stable_charges": [0, -1, -2], "transition_levels": [{"charges": "0/-1", "above_valence_band_eV": 1.29, "below_conduction_band_eV": 0.69}, {"charges": "-1/-2", "above_valence_band_eV": 1.38, "below_conduction_band_eV": 0.6}]}, "ground_state": {"method": "r²SCAN+rVV10", "program": "our DFT code", "energy_above_hull_meV_per_atom": 8, "magnetic_order": "none"}, "notes_on_the_results": {"notes": ["VASP then ran HSE06 on three of the defect's structures and on the perfect cell, with the atoms held. Those are the states that were stable in r²SCAN or might become so, and the hybrid hasn't tested any other charge. The valence-band top is the perfect cell's highest level, moved by r²SCAN's step from its k-point to the true top, and the gap of 2.0 eV is HSE06's by our DFT code.", "As the Fermi level rises through the gap, the defect's charge goes from 0 to −1, then −2. (0/−1) lies 1.29 eV above the valence-band top and 0.69 eV below the conduction-band bottom. (−1/−2) lies 1.38 eV above the valence-band top and 0.60 eV below the conduction-band bottom. No positive state was found to be stable in the gap.", "Counting from the valence-band top, the study from r²SCAN+rVV10's energies, in the same gap, has (0/−1) at 1.14 eV; (−1/−2) at 1.20 eV.", "At a charge of 0, its 3 nearest Ga (at first 2.37 Å away) move about 0.15 Å inwards. At a charge of −1, with one unpaired electron and 46% of the atoms' spin on two Ga, its 3 nearest Ga (at first 2.37 Å away) move by 0.2 to 0.6 Å inwards. At a charge of −2, one Ga atom nearby moves 1.2 Å towards the site, and then has 3 Ga at 2.48 to 2.52 Å.", "The charge −1 is stable by only 0.04 eV, which is within this method's error, so it may not be stable at all."]}, "run_times": {"this_property": ["Our DFT code, r²SCAN single point, 2 runs (16 atoms): 29 s (36 k-points) and 29 s (200 k-points) on 4 vCPUs (AMD EPYC).", "Our DFT code, r²SCAN single point with band energies, 4 runs (16 atoms): from 13 s (64 k-points, bands at 4 k-points) to 38 s (36 k-points, bands at 42 k-points) on 4 vCPUs, summing to 99 s.", "Our DFT code, HSE06 single point with band energies (16 atoms, 36 k-points, bands at 1 k-point): 1.7 min on 16 vCPUs (Intel Xeon).", "Our DFT code, r²SCAN DFPT Γ-point phonons, permittivity and Born charges with their ground state (16 atoms, 64 k-points, 200-point k-mesh for the density and further k-points of its own for the field's response): 5.1 min on 4 vCPUs (AMD EPYC 9R45).", "pydefect, finite-size charge corrections, 15 runs: 2 to 4 s each on 4 vCPUs, summing to 49 s.", "Its runs, timed or not, include those on the perfect crystal, and the semilocal search for the defect's structures."]}}